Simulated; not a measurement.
{"formula": "ScMnRhPt", "space_group": "F-43m", "property": "magnetocrystalline anisotropy and orbital moments", "method": {"name": "r²SCAN with spin–orbit coupling, by second variation with a local stand-in for r²SCAN's exchange–correlation kernel in the spins' response", "program": "dft", "known_error": "We haven't tested its orbital moments against measurements."}, "notes": ["Orbital moments are means over a site's atoms, within atomic spheres, in second variation, and positive where parallel to the atom's spin.", "The finest k-mesh has 729 points, with 48 empty bands and a smearing of 0.1 eV.", "The remaining notes are on the crystal's structure and ground state.", "r²SCAN can give a metal moments that are too large, or that the real one lacks, and can choose the wrong order."], "structure": {"cell": {"a": 6.319}, "sites": [["Sc", "4a", 0, 0, 0], ["Mn", "4b", 0.5, 0.5, 0.5], ["Rh", "4c", 0.25, 0.25, 0.25], ["Pt", "4d", 0.75, 0.75, 0.75]], "relaxed_in": "r²SCAN", "starting_structure": "a calculated one from the Alexandria database"}, "values": {"anisotropy_constant_MJ_per_m3": null, "spin_magnetisation_T": 0.91, "orbital_moments_μB": {"spins along a": {"Mn": 0.01, "Rh": 0.028, "Pt": 0.051}}}, "ground_state": {"method": "r²SCAN", "program": "dft", "energy_above_hull_meV_per_atom": 14, "magnetic_order": "ferromagnetic"}, "notes_on_the_results": {"notes": ["Spin–orbit coupling is added to the collinear state by second variation. In r²SCAN the spin moments within atomic spheres are Sc −0.03, Mn 4.13, Rh 0.57, Pt 0.28 μB.", "The crystal and its order are cubic, so to second order in the coupling no direction is favoured. The fourth-order constant that is left isn't calculated. In a metal it is usually some hundredths of a MJ/m³, but can be much more where an atom has a large orbital moment."]}, "run_times": {"this_property": ["r²SCAN single point with force-theorem magnetic anisotropy (4 atoms, 9×9×9 k-mesh, spin-polarised): 28 s on 4 vCPUs (AMD EPYC)."]}}